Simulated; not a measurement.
{"formula": "ZnSiP2", "space_group": "I-42d", "property": "relaxed structure and ground state", "method": {"name": "PBEsol", "program": "dft", "in_general": "The crystal is relaxed with density functional theory in a plane-wave PAW code, using PBEsol, a GGA functional, with spin. DFT starts from a learned potential's guess (PET-MAD or PET-OMat) where that lies near the starting structure, and from the starting structure too where the guess goes far. A few collinear magnetic orders are tried wherever a moment survives, and the relaxation keeps the starting symmetry unless such an order lowers it. All this is at 0 K, for perfectly ordered crystals, without zero-point energy, spin–orbit coupling, a Hubbard U or long-range dispersion forces."}, "values": {"volume_Å3_per_atom": 18.71, "density_g_per_cm3": 3.45, "formation_energy_eV_per_atom": -0.322, "band_gap_eV": 1.16, "least_direct_gap_eV": 1.16, "magnetic_order": "none"}, "structure": {"cell": {"a": 5.353, "c": 10.444}, "sites": [["Zn", "4a", 0, 0, 0], ["Si", "4b", 0, 0, 0.5], ["P", "8d", 0.2645, 0.25, 0.125]], "relaxed_in": "PBEsol", "starting_structure": "a calculated one from the Open Quantum Materials Database", "before_relaxation": {"space_group": "I-42d", "cell": {"a": 5.412, "c": 10.493}, "sites": [["Zn", "4a", 0, 0, 0], ["Si", "4b", 0, 0, 0.5], ["P", "8d", 0.2675, 0.25, 0.125]]}}, "notes_on_the_results": {"notes": ["Relaxed ZnSiP₂: space group I-42d, 8 atoms in the primitive cell, 18.71 Å³ per atom, 3.45 g/cm³", "Neighbours: Zn has 4 P at 2.35 Å [ZnP₄ tetrahedron]. Si has 4 P at 2.25 Å [SiP₄ tetrahedron]. P has 2 Si at 2.25 Å and 2 Zn at 2.35 Å. The shortest Zn–Zn distance is 3.74 Å, Zn–Si 3.74 Å and Si–Si 3.74 Å.", "Formation energy: −0.322 eV per atom, from hcp Zn (space group P6_3/mmc), Si (space group Fd-3m) and black P (space group Cmce; measured enthalpies start from red P or else from white P, which lies higher).", "Magnetism: no moments survive from a start with parallel spins.", "Band gap (PBEsol): 1.16 eV, direct, at Γ."]}, "run_times": {"this_calculation": ["PBEsol single point, 2 runs (8 atoms): 4 s (75 k-points, spin-polarised) and 4 s (245 k-points) on 4 vCPUs (AMD EPYC).", "PBEsol relaxation (8 atoms, 75 k-points, 5 steps): 5 s on 4 vCPUs (AMD EPYC).", "PBEsol single point with band energies, 2 runs (8 atoms, 75 k-points): 4 s (bands at 11 k-points) and 6 s (bands at 61 k-points) on 4 vCPUs (AMD EPYC).", "Together these used 92 vCPU-seconds."]}}